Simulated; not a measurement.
{"formula": "Rb3PaO4", "space_group": "Cmmm", "property": "effective masses", "method": {"name": "r²SCAN without spin–orbit coupling or phonons, as the bare bands' conductivity masses, averaged over each edge's carriers at 300 K", "program": "The DFT code and BoltzTraP2 26.3.1", "known_error": "We have no test on f bands, whose masses depend strongly on the functional."}, "notes": ["A carrier's mass is the harmonic mean over directions.", "The distance to the next band is the least at one k-point, among the states within 0.1 eV of the edge.", "In reality an actinide's 5f bands are much changed by spin–orbit coupling and by correlation, which are left out, so the figures for any edge that is made of them are only a rough guide.", "The remaining notes are on the crystal's structure and ground state.", "Few compounds of Pa have been made, so a missing competing phase is likelier than usual.", "Where empty 5f levels set the gap, that in r²SCAN can be far narrower than a hybrid functional's, and we haven't tested it against measurement.", "With spin–orbit coupling a gap in r²SCAN is usually too narrow, so it needn't be nearer the real one than the gap without."], "caution": "The crystal's structure or ground state is in some doubt; see the notes after the results.", "values": {"electron_mass_mₑ": 0.75, "electron_masses_by_direction_mₑ": {"along c": 0.65, "along a": 0.76, "along b": 0.85}, "electron_density_of_states_mass_mₑ": 0.73, "effective_density_of_conduction_states_at_300_K_per_cm3": 1.6e+19, "conduction_bottom_at": "Γ", "distance_to_the_next_conduction_band_eV": 0.46, "hole_mass_mₑ": 2.7, "hole_masses_by_direction_mₑ": {"along b": 1.4, "along a": 5.4, "along c": 5.5}, "hole_density_of_states_mass_mₑ": 3.2, "effective_density_of_valence_states_at_300_K_per_cm3": 1.5e+20, "valence_top_at": "Γ", "distance_to_the_next_valence_band_eV": 0.58}, "structure": {"cell": {"a": 7.66, "b": 11.605, "c": 3.668}, "sites": [["Rb", "2a", 0, 0, 0], ["Rb", "4f", 0.25, 0.25, 0.5], ["Pa", "2b", 0.5, 0, 0], ["O", "4h", 0.3088, 0, 0.5], ["O", "4i", 0, 0.3253, 0]], "relaxed_in": "r²SCAN", "starting_structure": "a calculated one from the Alexandria database"}, "ground_state": {"method": "r²SCAN", "program": "dft", "energy_above_hull_meV_per_atom": 36, "magnetic_order": "none"}, "notes_on_the_results": {"notes": ["The remaining notes are on the crystal's structure and ground state.", "The crystal lies 36 meV per atom above another structure of this formula, one built by analogy with a form of Rb₃PuO₄, in space group P2/c."]}, "run_times": {"this_property": ["r²SCAN single point with band energies, 3 runs (8 atoms, 54 k-points): from 12 s (bands at 132 k-points) to 19 s (bands at 131 k-points) on 4 vCPUs (Intel Xeon), summing to 46 s.", "r²SCAN single point with band energies, 2 runs (8 atoms, 54 k-points, bands at 320 k-points): 6 to 8 s each on 16 vCPUs (Intel Xeon).", "BoltzTraP2, band interpolation and Boltzmann transport (8 atoms, 2 bands, 300 irreducible k-points): 3 s on 4 vCPUs (Intel Xeon).", "Together these used 7.0 vCPU-minutes."]}}